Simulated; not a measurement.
{"formula": "Gd", "space_group": "P6_3/mmc", "property": "plasma frequency and Fermi velocity", "method": {"name": "r²SCAN", "program": "The DFT code and BoltzTraP2 26.3.1", "known_error": "In our tests on 28 metals, its plasma frequencies missed the measured ones by 13% in the median and were mostly too high, most of all in the magnets Fe and FeSn, at 1.7 and 2.6 times the measured."}, "notes": ["BoltzTraP2 interpolated the bands from 481 irreducible k-points. The sums over the Fermi surface are at 300 K, without spin–orbit coupling. The plasma frequency is Drude's, unscreened. All electrons are taken to have one mean free path λ, which isn't calculated. Correlations that make electrons heavier are left out.", "These are the figures of the magnetic order that is given, and can change much with that order.", "The remaining notes are on the crystal's structure and ground state.", "r²SCAN can choose the wrong magnetic order in a metal."], "caution": "The crystal's structure or ground state is in some doubt; see the notes after the results.", "structure": {"cell": {"a": 3.664, "c": 11.835}, "sites": [["Gd", "2a", 0, 0, 0], ["Gd", "2c", "1/3", "2/3", 0.25]], "relaxed_in": "r²SCAN", "starting_structure": "a calculated one from the Materials Project"}, "values": {"plasma_frequency_eV": 2.54, "rms_fermi_velocity_1e5_m_per_s": 3.74, "resistivity_times_mean_free_path_1e-16_ohm_m2": 28.9, "lowest_plasma_frequency_eV": 0.56, "highest_plasma_frequency_eV": 3.09, "resistivity_times_mean_free_path_along_best_axis_1e-16_ohm_m2": 19.7, "resistivity_times_mean_free_path_along_worst_axis_1e-16_ohm_m2": 528}, "ground_state": {"method": "r²SCAN", "program": "dft", "energy_above_hull_meV_per_atom": 32, "magnetic_order": "antiferromagnetic"}, "notes_on_the_results": {"notes": ["The plasma frequency is 3.09 eV in the ab plane and 0.56 along c, with a root mean square of 2.54. On their own k-mesh, these sums have 0.61 states per eV and atom at the Fermi level.", "The resistivity times λ is 19.7 × 10⁻¹⁶ Ω m² in the ab plane and 528 along c, with a harmonic mean of 28.9.", "The remaining notes are on the crystal's structure and ground state.", "Another structure of this formula, a measured one (COD 9010991) in space group P6_3/mmc too but with its atoms arranged differently, lies 32 meV per atom below the crystal.", "A non-collinear magnetic order, of which none was calculated, is likely to be lower.", "In its magnetic order, a distortion shifts atoms by up to 0.05 Å, which is averaged out in the structure that is given."]}, "run_times": {"this_property": ["r²SCAN single point with band energies, 5 runs (4 atoms, 1,944 k-points, spin-polarised): from 32 s (bands at 77 k-points) to 45 s (bands at 481 k-points) on 16 vCPUs (AMD EPYC), summing to 3.3 min.", "BoltzTraP2, band interpolation and Boltzmann transport, 3 runs (4 atoms, 8 bands): from 5 s (77 irreducible k-points) to 5 s (481 irreducible k-points) on 4 vCPUs (AMD EPYC), summing to 15 s.", "Together these used 54 vCPU-minutes."]}}